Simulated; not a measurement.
{"formula": "Hg2MnTe3", "space_group": "P3m1", "property": "orbital make-up of the electronic states", "method": {"name": "r²SCAN+rVV10, with Löwdin's projections of the states", "program": "our DFT code", "known_error": "In our tests on 61 crystals, our DFT code and VASP agreed within 0.05 eV on a centre and 1 point on a share nine times in ten, but another choice of orbitals often changes a share by 10 to 60% of itself, and typically moves a centre by 0.1 eV, or by 0.3 for an early metal's d and 0.7 for a metal's p."}, "notes": ["Our DFT code projects the states on free atoms' orbitals, made orthogonal by Löwdin's method, and our own script averages over energy, so counts and shares are approximate.", "A shell's centre is the mean energy of the middle 80% of its filled states, over all its element's atoms, and its marks are the means around their 10% and 90% points. Its count includes its share of the bonds, so a formally empty shell has one too.", "Energies are from the valence-band top, and states are counted down to −12 eV, or −17 for Hg 5d, Te 5s and Te 5p. A shell may have gaps between its marks, so its centre is a mean and needn't be a level. Weight in a distant band can pull a mark far out, and the centre too.", "The shares of the highest filled and the lowest empty state are means over any states that are degenerate with them. Those within 0.3 eV can differ, since a flatter band nearby can outweigh that state.", "These states are calculated without spin–orbit coupling, which would split Hg 5d and Te 5p, and could mix or swap the make-up of the band edges.", "The remaining notes are on the crystal's structure and ground state.", "A non-collinear magnetic order, of which none was calculated, may be lower.", "The ground state's two gaps alone don't show whether spin–orbit coupling has inverted the bands.", "r²SCAN+rVV10 can choose the wrong magnetic order, or give one to a crystal that really has none."], "caution": "Some of these results are doubtful; see the notes after them.", "values": {"filled_shells": {"Hg 5d": {"electrons_per_atom": 10.0, "centre_eV": -6.98, "lower_mark_eV": -7.3, "upper_mark_eV": -6.2}, "Mn 3d": {"electrons_per_atom": 5.4, "centre_eV": -3.32, "lower_mark_eV": -4.0, "upper_mark_eV": -1.5}, "Te 5s": {"electrons_per_atom": 1.9, "centre_eV": -11.27, "lower_mark_eV": -11.7, "upper_mark_eV": -7.8}, "Te 5p": {"electrons_per_atom": 4.9, "centre_eV": -2.42, "lower_mark_eV": -5.5, "upper_mark_eV": -0.8}}, "shares_within_0.3_eV_of_the_valence_band_top_percent": {"Te 5p": 81, "Mn 3d": 8, "Hg 5d": 7, "the rest": 4}, "shares_within_0.3_eV_of_the_conduction_band_bottom_percent": {"Te 5p": 24, "Te 5s": 19, "Mn 3d": 3, "Hg 5d": 1, "the rest": 54}, "shares_of_the_highest_filled_state_percent": {"Te 5p": 84, "Hg 5d": 8, "Mn 3d": 7, "the rest": 2}, "shares_of_the_lowest_empty_state_percent": {"Te 5s": 23, "Te 5p": 16, "Hg 5d": 1, "the rest": 60}}, "structure": {"cell": {"a": 4.565, "c": 11.102}, "sites": [["Hg", "1a", 0, 0, 0], ["Hg", "1b", "1/3", "2/3", 0.3419], ["Mn", "1c", "2/3", "1/3", 0.6654], ["Te", "1a", 0, 0, 0.2533], ["Te", "1b", "1/3", "2/3", 0.5972], ["Te", "1c", "2/3", "1/3", 0.9101]], "relaxed_in": "r²SCAN+rVV10", "starting_structure": "a calculated one from the Materials Project"}, "ground_state": {"method": "r²SCAN+rVV10", "program": "our DFT code", "energy_above_hull_meV_per_atom": 17, "magnetic_order": "antiferromagnetic"}, "notes_on_the_results": {"notes": ["At the conduction-band bottom the band is so light that few k-points lie near it, so the shares within 0.3 eV of it may be off by 10 points.", "The rest of the states lies in shells that aren't named, such as most elements' outer s, or in no orbital, as between the atoms. At the conduction-band bottom it is so large that the named shells are a poor description. Most metals' empty p shells aren't projected on, so their neighbours' counts and shares take in part of that weight.", "The remaining notes are on the crystal's structure and ground state.", "In its magnetic order, a distortion strains the crystal by up to 0.3% and shifts atoms by up to 0.02 Å, which is averaged out in the structure that is given.", "Calculated moments can open a gap as narrow as this crystal's in one that is really a metal, as r²SCAN's do in TaSe₂, though a real gap may also be wider."]}, "run_times": {"this_property": ["Our DFT code, r²SCAN+rVV10 single point with density of states (12 atoms, 84 k-points, 420-point k-mesh for the density of states, spin-polarised): 1.8 min on 16 vCPUs (Intel Xeon)."]}}